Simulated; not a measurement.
{"formula": "NiSnGe", "space_group": "Pnma", "property": "relaxed structure and formation energy", "method": {"name": "r²SCAN", "program": "dft", "known_error": "On alloys and other crystals with few anions or none in our tests, it missed measured formation enthalpies by 0.05 eV per atom and volumes by 1.5% on average. Its competing phases and elements may have used any of our builds. Put on one zero, their energies agreed within 0.13 meV per atom in nine of ten, but about one magnetic run in fifty ended in another state."}, "notes": ["A learned potential took the relaxation's first steps, and DFT finished it. No distortion of lower symmetry was looked for, except any that an order of spins or orbitals brings, so the crystal may be unstable against one.", "The values with spin–orbit coupling rest on a further run, with no atom moved. All the others leave it out.", "The hull is built from a list of measured and predicted phases of these elements, in the same method. Most of those were relaxed by a learned potential and then loosely by DFT, which in a few left the potential's cell as it was.", "In our tests the cohesive energies of 22 transition metals missed by 0.4 eV per atom on average, and a compound carries its elements' errors in proportion.", "The states at the Fermi level are averaged over about 0.1 eV.", "The formation energy is relative to ferromagnetic fcc Ni, grey Sn and diamond Ge.", "Our list of phases has no other structure of this formula, so none was compared.", "r²SCAN puts grey tin, the reference for Sn, about 0.1 eV per atom too far below white tin, the metal (against the real difference in Mehl et al., arXiv:2010.07168). So a metal's formation energy can be about 0.1 eV too high for each Sn atom, as our fit to measured intermetallics also finds, with a wide scatter. That changes its energy above the hull only where elemental Sn is a competing phase."], "values": {"formation_energy_eV_per_atom": -0.088, "energy_above_hull_meV_per_atom": 88, "cohesive_energy_eV_per_atom": 4.02, "band_gap_eV": 0.0, "states_at_fermi_level_per_eV_per_atom": 0.37, "unenhanced_sommerfeld_coefficient_mJ_per_K2_per_mol_of_atoms": 0.88, "density_g_per_cm3": 7.8, "volume_Å3_per_atom": 17.74, "magnetic_order": "none", "formation_energy_with_spin_orbit_eV_per_atom": -0.086, "band_gap_with_spin_orbit_eV": 0.0, "states_at_fermi_level_with_spin_orbit_per_eV_per_atom": 0.37, "dimensions_of_bonding": 3, "is_polar": false, "nearest_neighbours_Å": {"Ni–Ge": 2.44, "Ni–Sn": 2.57}, "neighbours": {"Ni": "4 Ge (1 at 2.44, 2 at 2.53 and 1 at 2.73 Å) and 4 Sn (1 at 2.57, 2 at 2.62 and 1 at 2.67 Å)", "Sn": "4 Ni (1 at 2.57, 2 at 2.62 and 1 at 2.67 Å), 4 Ge (2 at 2.97 and 2 at 2.98 Å) and 2 Sn at 3.07 Å", "Ge": "4 Ni (1 at 2.44, 2 at 2.53 and 1 at 2.73 Å), 2 Ge at 2.95 Å and 4 Sn (2 at 2.97 and 2 at 2.98 Å)"}, "shortest_distances_of_other_pairs_Å": {"Ni–Ni": 3.99}, "lowest_mixture_of_other_formulas": [{"formula": "NiGe", "space_group": "Pnma", "share_of_atoms": 0.667, "formation_energy_eV_per_atom": -0.263, "structure_is_from": "the Materials Project"}, {"formula": "Sn", "share_of_atoms": 0.333}], "energy_above_that_mixture_meV_per_atom": 88}, "structure": {"cell": {"a": 8.521, "b": 4.191, "c": 5.962}, "sites": [["Ni", "4c", 0.1164, 0.25, 0.2316], ["Sn", "4c", 0.3683, 0.25, 0.9943], ["Ge", "4c", 0.3781, 0.25, 0.4945]], "relaxed_in": "r²SCAN", "before_relaxation": {"source": "a calculated one from the Alexandria database", "space_group": "Pnma", "cell": {"a": 8.582, "b": 4.229, "c": 6.08}, "sites": [["Ni", "4c", 0.1168, 0.25, 0.2332], ["Sn", "4c", 0.3681, 0.25, 0.9941], ["Ge", "4c", 0.3791, 0.25, 0.4953]]}}, "notes_on_the_results": {"notes": ["No lower state came from starting with parallel spins."]}, "run_times": {"relaxation_and_ground_state": ["The learned potential PET-OMat, first guess at the structure, which DFT may not use (12 atoms): 13 s on 4 vCPUs (AMD EPYC).", "r²SCAN single point, 4 runs (12 atoms): from 29 s (140 k-points, light settings) to 53 s (140 k-points, spin-polarised, light settings) on 4 vCPUs (Intel Xeon), summing to 2.6 min.", "r²SCAN single point (12 atoms, 420 k-points): 13 s on 16 vCPUs (Intel Xeon).", "r²SCAN relaxation, 2 runs (12 atoms, 5 steps): 11 s (180 k-points) and 22 s (420 k-points) on 16 vCPUs (Intel Xeon).", "r²SCAN single point with band energies (12 atoms, 210 k-points, bands at 204 k-points): 17 s on 16 vCPUs (Intel Xeon).", "r²SCAN single point with density of states (12 atoms, 108 k-points, 864-point k-mesh for the density of states): 13 s on 16 vCPUs (Intel Xeon).", "r²SCAN+SOC single point with density of states (12 atoms, 108 k-points, 864-point k-mesh for the density of states): 52 s on 16 vCPUs (Intel Xeon).", "Together these used 46 vCPU-minutes."]}}